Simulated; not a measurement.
{"formula": "RbNa2SbBr6", "space_group": "R3", "property": "band gap", "method": {"name": "HSE06, without phonons or spin–orbit coupling, but for the values that name the coupling", "program": "dft", "known_error": "In our tests on 31 oxides and halides of Zn, Cd, Ga, In, Ge, Sn or Sb, HSE06's gap was nearly always narrower than the measured one, by 0.55 eV on average."}, "notes": ["HSE06's band edges were sought on its k-mesh, at points where the ground state's bands lie at or near their edges, and where its own levels pointed to a narrower gap. So a place that symmetry doesn't fix is usually taken from those bands, and is only rough.", "The change that spin–orbit coupling makes to the gap is from HSE06 made self-consistent with it.", "Coordinates of k are in the reciprocal axes of the conventional cell."], "structure": {"cell": {"a": 7.512, "c": 20.288}, "sites": [["Rb", "3a", 0, 0, 0], ["Na", "3a", 0, 0, 0.199], ["Na", "3a", 0, 0, 0.7226], ["Sb", "3a", 0, 0, 0.5296], ["Br", "9b", 0.0065, 0.335, 0.1225], ["Br", "9b", 0.0944, 0.7434, 0.283]], "relaxed_in": "r²SCAN+rVV10", "starting_structure": "a calculated one from the Alexandria database"}, "values": {"band_gap_eV": 3.97, "gap_type": "indirect", "valence_top_at": "near k = (0.36, −0.29, 0.14)", "conduction_bottom_at": "zone-boundary point k = (0, 0, 1.5)", "least_direct_gap_eV": 4.0, "least_direct_gap_at": "near k = (0.42, −0.26, 0.16)", "band_gap_with_spin_orbit_eV": 3.65, "gap_type_with_spin_orbit": "direct, or nearly so", "least_direct_gap_with_spin_orbit_eV": 3.65}, "ground_state": {"method": "r²SCAN+rVV10", "program": "dft", "energy_above_hull_meV_per_atom": 45, "band_gap_eV": 3.47, "band_gap_with_spin_orbit_eV": 3.16, "magnetic_order": "none"}, "run_times": {"this_property": ["HSE06 single point with band energies, 2 runs (10 atoms, 16 k-points, bands at 5 k-points): 34 to 41 s each on 16 vCPUs (Intel Xeon).", "HSE06+SOC single point with band energies (10 atoms, 16 k-points, bands at 5 k-points): 1.8 min on 16 vCPUs (AMD EPYC).", "Together these used 49 vCPU-minutes."]}}